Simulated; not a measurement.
{"series": "on hydroxylated bixbyite In₂O₃(111), with 3.4 bridging OH per nm²: first a precursor of Sn binds at O–H and loses NMe₂ as HNMe₂; and in this step H₂O replaces the grafted group's NMe₂ with OH, releasing HNMe₂", "what_changes": "the rest of the precursor", "about": "These values are gathered from the members' own records, and the series may have further members that aren't given here. A pair of members is compared in the methods that have both. The methods disagree on it if two put it in opposite orders, each by more than any stated margin, and it's otherwise too close to tell if one is within that margin. Signs are counted likewise. A percentage is null where the mean size is within the margin. Agreement between methods doesn't show that they're right.", "quantities": [{"quantity": "the barrier from the lowest earlier minimum on the surface to the saddle, in eV", "methods_and_checks": ["Plane-wave PAW DFT on slabs in the DFT code, with no zero-point terms. A learned potential proposed the structures, r²SCAN+rVV10 converged them, and any other method is a single point on those. This sort of step missed our check against measurements. Against 4 measured apparent activation energies, of silanes with silica's OH and of water with Al–CH₃, with zero-point terms added, r²SCAN+rVV10 was off by 0.27 eV on average (31% of their mean size), and too low in 2. On the same structures the error was 0.26 eV (30%) in HSE06-D3(BJ), 0.28 eV (33%) in rev-vdW-DF2, 0.48 eV (56%) in RPBE. Of 5 differences over 0.3 eV between those cases, r²SCAN+rVV10 had the right sign in 3, and was off by 0.45 eV (55%) on average. One reference was measured in supercritical CO₂, and one is our slope through two measured rates. No barrier of a metal precursor, or on a nitride, was checked. As a rough test of energies, one molecule's ligand exchanges in r²SCAN+rVV10 released this share of a whole cycle's measured heat, which includes the film's condensation: 72% for Al₂O₃. RPBE has no dispersion term, so can put a state that dispersion binds, as it does a large adsorbed molecule, far too high. The methods' agreement is therefore also counted without it."], "members": [{"member": "Sn(NMe₂)₄", "note": "No saddle was found, and the barrier is unknown."}, {"member": "Sn(iPr)(NMe₂)₃", "note": "No saddle was found, and the barrier is unknown."}, {"member": "Sn(tBu)(NMe₂)₃", "note": "Its own record lists a doubt.", "r²SCAN+rVV10": 0.95, "HSE06-D3(BJ)": 0.99, "rev-vdW-DF2": 0.89, "RPBE": 0.68, "ωB97M-V": 1.11}, {"member": "SnMe(NMe₂)₃", "note": "Its own record lists a doubt. It counts from the gas bound at another site.", "r²SCAN+rVV10": 0.52, "HSE06-D3(BJ)": 0.8, "rev-vdW-DF2": 0.41, "RPBE": 0.53, "ωB97M-V": 0.65}], "agreement": {"margin": 0.03, "all methods but RPBE": {"on_each_member's_sign": {"agree": 2, "disagree": 0}, "on_each_pair's_order": {"agree": 1, "disagree": 0}}, "all methods": {"on_each_member's_sign": {"agree": 2, "disagree": 0}, "on_each_pair's_order": {"agree": 1, "disagree": 0}}, "HSE06-D3(BJ) against r²SCAN+rVV10": {"on_each_member's_sign": {"agree": 2, "disagree": 0}, "on_each_pair's_order": {"agree": 1, "disagree": 0}, "mean_difference": 0.16, "mean_absolute_difference_as_percent_of_the_mean_size": 21.8, "mean_absolute_difference_in_changes_between_members_as_percent_of_their_mean_size": 55.8}, "rev-vdW-DF2 against r²SCAN+rVV10": {"on_each_member's_sign": {"agree": 2, "disagree": 0}, "on_each_pair's_order": {"agree": 1, "disagree": 0}, "mean_difference": -0.085, "mean_absolute_difference_as_percent_of_the_mean_size": 11.6, "mean_absolute_difference_in_changes_between_members_as_percent_of_their_mean_size": 11.6}, "ωB97M-V against r²SCAN+rVV10": {"on_each_member's_sign": {"agree": 2, "disagree": 0}, "on_each_pair's_order": {"agree": 1, "disagree": 0}, "mean_difference": 0.145, "mean_absolute_difference_as_percent_of_the_mean_size": 19.7, "mean_absolute_difference_in_changes_between_members_as_percent_of_their_mean_size": 7.0}, "RPBE against r²SCAN+rVV10": {"on_each_member's_sign": {"agree": 2, "disagree": 0}, "on_each_pair's_order": {"agree": 1, "disagree": 0}, "mean_difference": -0.13, "mean_absolute_difference_as_percent_of_the_mean_size": 19.0, "mean_absolute_difference_in_changes_between_members_as_percent_of_their_mean_size": 65.1}}}, {"quantity": "the largest rise on the whole way from the reactants to the products, any desorption included, in eV", "methods_and_checks": ["Plane-wave PAW DFT on slabs in the DFT code, with no zero-point terms. A learned potential proposed the structures, r²SCAN+rVV10 converged them, and any other method is a single point on those. This sort of step missed our check against measurements. Against 4 measured apparent activation energies, of silanes with silica's OH and of water with Al–CH₃, with zero-point terms added, r²SCAN+rVV10 was off by 0.27 eV on average (31% of their mean size), and too low in 2. On the same structures the error was 0.26 eV (30%) in HSE06-D3(BJ), 0.28 eV (33%) in rev-vdW-DF2, 0.48 eV (56%) in RPBE. Of 5 differences over 0.3 eV between those cases, r²SCAN+rVV10 had the right sign in 3, and was off by 0.45 eV (55%) on average. One reference was measured in supercritical CO₂, and one is our slope through two measured rates. No barrier of a metal precursor, or on a nitride, was checked. As a rough test of energies, one molecule's ligand exchanges in r²SCAN+rVV10 released this share of a whole cycle's measured heat, which includes the film's condensation: 72% for Al₂O₃. RPBE has no dispersion term, so can put a state that dispersion binds, as it does a large adsorbed molecule, far too high. The methods' agreement is therefore also counted without it."], "members": [{"member": "Sn(NMe₂)₄", "note": "No saddle was found, and the barrier is unknown."}, {"member": "Sn(iPr)(NMe₂)₃", "note": "No saddle was found, and the barrier is unknown."}, {"member": "Sn(tBu)(NMe₂)₃", "note": "Its own record lists a doubt.", "r²SCAN+rVV10": 1.11, "HSE06-D3(BJ)": 1.05, "rev-vdW-DF2": 0.95, "RPBE": 0.68, "ωB97M-V": 1.11}, {"member": "SnMe(NMe₂)₃", "note": "Its own record lists a doubt. It counts from the gas bound at another site.", "r²SCAN+rVV10": 0.56, "HSE06-D3(BJ)": 0.8, "rev-vdW-DF2": 0.43, "RPBE": 0.53, "ωB97M-V": 0.65}], "agreement": {"margin": 0.03, "all methods but RPBE": {"on_each_member's_sign": {"agree": 2, "disagree": 0}, "on_each_pair's_order": {"agree": 1, "disagree": 0}}, "all methods": {"on_each_member's_sign": {"agree": 2, "disagree": 0}, "on_each_pair's_order": {"agree": 1, "disagree": 0}}, "HSE06-D3(BJ) against r²SCAN+rVV10": {"on_each_member's_sign": {"agree": 2, "disagree": 0}, "on_each_pair's_order": {"agree": 1, "disagree": 0}, "mean_difference": 0.09, "mean_absolute_difference_as_percent_of_the_mean_size": 18.0, "mean_absolute_difference_in_changes_between_members_as_percent_of_their_mean_size": 54.5}, "rev-vdW-DF2 against r²SCAN+rVV10": {"on_each_member's_sign": {"agree": 2, "disagree": 0}, "on_each_pair's_order": {"agree": 1, "disagree": 0}, "mean_difference": -0.145, "mean_absolute_difference_as_percent_of_the_mean_size": 17.4, "mean_absolute_difference_in_changes_between_members_as_percent_of_their_mean_size": 5.5}, "ωB97M-V against r²SCAN+rVV10": {"on_each_member's_sign": {"agree": 2, "disagree": 0}, "on_each_pair's_order": {"agree": 1, "disagree": 0}, "mean_difference": 0.045, "mean_absolute_difference_as_percent_of_the_mean_size": 5.4, "mean_absolute_difference_in_changes_between_members_as_percent_of_their_mean_size": 16.4}, "RPBE against r²SCAN+rVV10": {"on_each_member's_sign": {"agree": 2, "disagree": 0}, "on_each_pair's_order": {"agree": 1, "disagree": 0}, "mean_difference": -0.23, "mean_absolute_difference_as_percent_of_the_mean_size": 27.5, "mean_absolute_difference_in_changes_between_members_as_percent_of_their_mean_size": 72.7}}}, {"quantity": "the saddle's energy from the gas, in eV", "methods_and_checks": ["Plane-wave PAW DFT on slabs in the DFT code, with no zero-point terms. A learned potential proposed the structures, r²SCAN+rVV10 converged them, and any other method is a single point on those. This sort of step missed our check against measurements. Against 4 measured apparent activation energies, of silanes with silica's OH and of water with Al–CH₃, with zero-point terms added, r²SCAN+rVV10 was off by 0.27 eV on average (31% of their mean size), and too low in 2. On the same structures the error was 0.26 eV (30%) in HSE06-D3(BJ), 0.28 eV (33%) in rev-vdW-DF2, 0.48 eV (56%) in RPBE. Of 5 differences over 0.3 eV between those cases, r²SCAN+rVV10 had the right sign in 3, and was off by 0.45 eV (55%) on average. One reference was measured in supercritical CO₂, and one is our slope through two measured rates. No barrier of a metal precursor, or on a nitride, was checked. As a rough test of energies, one molecule's ligand exchanges in r²SCAN+rVV10 released this share of a whole cycle's measured heat, which includes the film's condensation: 72% for Al₂O₃. RPBE has no dispersion term, so can put a state that dispersion binds, as it does a large adsorbed molecule, far too high. The methods' agreement is therefore also counted without it."], "members": [{"member": "Sn(NMe₂)₄", "note": "No saddle was found, and the barrier is unknown."}, {"member": "Sn(iPr)(NMe₂)₃", "note": "No saddle was found, and the barrier is unknown."}, {"member": "Sn(tBu)(NMe₂)₃", "note": "Its own record lists a doubt.", "r²SCAN+rVV10": 0.15, "HSE06-D3(BJ)": 0.24, "rev-vdW-DF2": 0.16, "RPBE": 0.3, "ωB97M-V": 0.37}, {"member": "SnMe(NMe₂)₃", "note": "Its own record lists a doubt.", "r²SCAN+rVV10": -0.4, "HSE06-D3(BJ)": -0.12, "rev-vdW-DF2": -0.32, "RPBE": 0.33, "ωB97M-V": -0.17}], "agreement": {"margin": 0.03, "all methods but RPBE": {"on_each_member's_sign": {"agree": 2, "disagree": 0}, "on_each_pair's_order": {"agree": 1, "disagree": 0}}, "all methods": {"on_each_member's_sign": {"agree": 1, "disagree": 1}, "on_each_pair's_order": {"agree": 0, "disagree": 0, "too_close_to_tell": 1}}, "HSE06-D3(BJ) against r²SCAN+rVV10": {"on_each_member's_sign": {"agree": 2, "disagree": 0}, "on_each_pair's_order": {"agree": 1, "disagree": 0}, "mean_difference": 0.185, "mean_absolute_difference_as_percent_of_the_mean_size": 67.3, "mean_absolute_difference_in_changes_between_members_as_percent_of_their_mean_size": 34.5}, "rev-vdW-DF2 against r²SCAN+rVV10": {"on_each_member's_sign": {"agree": 2, "disagree": 0}, "on_each_pair's_order": {"agree": 1, "disagree": 0}, "mean_difference": 0.045, "mean_absolute_difference_as_percent_of_the_mean_size": 16.4, "mean_absolute_difference_in_changes_between_members_as_percent_of_their_mean_size": 12.7}, "ωB97M-V against r²SCAN+rVV10": {"on_each_member's_sign": {"agree": 2, "disagree": 0}, "on_each_pair's_order": {"agree": 1, "disagree": 0}, "mean_difference": 0.225, "mean_absolute_difference_as_percent_of_the_mean_size": 81.8, "mean_absolute_difference_in_changes_between_members_as_percent_of_their_mean_size": 1.8}, "RPBE against r²SCAN+rVV10": {"on_each_member's_sign": {"agree": 1, "disagree": 1}, "on_each_pair's_order": {"agree": 0, "disagree": 0, "too_close_to_tell": 1}, "mean_difference": 0.44, "mean_absolute_difference_as_percent_of_the_mean_size": 160.0, "mean_absolute_difference_in_changes_between_members_as_percent_of_their_mean_size": 105.5}}}, {"quantity": "the adsorption energy, in eV", "methods_and_checks": ["Plane-wave PAW DFT on slabs in the DFT code, with no zero-point terms. A learned potential proposed the structures, r²SCAN+rVV10 converged them, and any other method is a single point on those. This sort of step missed our check against measurements. Against 4 measured apparent activation energies, of silanes with silica's OH and of water with Al–CH₃, with zero-point terms added, r²SCAN+rVV10 was off by 0.27 eV on average (31% of their mean size), and too low in 2. On the same structures the error was 0.26 eV (30%) in HSE06-D3(BJ), 0.28 eV (33%) in rev-vdW-DF2, 0.48 eV (56%) in RPBE. Of 5 differences over 0.3 eV between those cases, r²SCAN+rVV10 had the right sign in 3, and was off by 0.45 eV (55%) on average. One reference was measured in supercritical CO₂, and one is our slope through two measured rates. No barrier of a metal precursor, or on a nitride, was checked. As a rough test of energies, one molecule's ligand exchanges in r²SCAN+rVV10 released this share of a whole cycle's measured heat, which includes the film's condensation: 72% for Al₂O₃. RPBE has no dispersion term, so can put a state that dispersion binds, as it does a large adsorbed molecule, far too high. The methods' agreement is therefore also counted without it."], "members": [{"member": "Sn(NMe₂)₄", "r²SCAN+rVV10": -0.77, "HSE06-D3(BJ)": -0.7, "rev-vdW-DF2": -0.69, "RPBE": -0.31, "ωB97M-V": -0.71}, {"member": "Sn(iPr)(NMe₂)₃", "r²SCAN+rVV10": -0.8, "HSE06-D3(BJ)": -0.71, "rev-vdW-DF2": -0.63, "RPBE": -0.13, "ωB97M-V": -0.73}, {"member": "Sn(tBu)(NMe₂)₃", "note": "Its own record lists a doubt.", "r²SCAN+rVV10": -0.8, "HSE06-D3(BJ)": -0.75, "rev-vdW-DF2": -0.73, "RPBE": -0.38, "ωB97M-V": -0.74}, {"member": "SnMe(NMe₂)₃", "note": "Its own record lists a doubt. In its adsorbed state a bond of the surface's own has already changed.", "r²SCAN+rVV10": -0.93, "HSE06-D3(BJ)": -0.92, "rev-vdW-DF2": -0.73, "RPBE": -0.2, "ωB97M-V": -0.82}], "agreement": {"margin": 0.03, "all methods but RPBE": {"on_each_member's_sign": {"agree": 4, "disagree": 0}, "on_each_pair's_order": {"agree": 2, "disagree": 0, "too_close_to_tell": 4}}, "all methods": {"on_each_member's_sign": {"agree": 4, "disagree": 0}, "on_each_pair's_order": {"agree": 1, "disagree": 2, "too_close_to_tell": 3}}, "HSE06-D3(BJ) against r²SCAN+rVV10": {"on_each_member's_sign": {"agree": 4, "disagree": 0}, "on_each_pair's_order": {"agree": 3, "disagree": 0, "too_close_to_tell": 3}, "mean_difference": 0.055, "mean_absolute_difference_as_percent_of_the_mean_size": 6.7, "mean_absolute_difference_in_changes_between_members_as_percent_of_their_mean_size": 54.2}, "rev-vdW-DF2 against r²SCAN+rVV10": {"on_each_member's_sign": {"agree": 4, "disagree": 0}, "on_each_pair's_order": {"agree": 2, "disagree": 0, "too_close_to_tell": 4}, "mean_difference": 0.13, "mean_absolute_difference_as_percent_of_the_mean_size": 15.8, "mean_absolute_difference_in_changes_between_members_as_percent_of_their_mean_size": 100.0}, "ωB97M-V against r²SCAN+rVV10": {"on_each_member's_sign": {"agree": 4, "disagree": 0}, "on_each_pair's_order": {"agree": 3, "disagree": 0, "too_close_to_tell": 3}, "mean_difference": 0.075, "mean_absolute_difference_as_percent_of_the_mean_size": 9.1, "mean_absolute_difference_in_changes_between_members_as_percent_of_their_mean_size": 33.3}, "RPBE against r²SCAN+rVV10": {"on_each_member's_sign": {"agree": 4, "disagree": 0}, "on_each_pair's_order": {"agree": 1, "disagree": 2, "too_close_to_tell": 3}, "mean_difference": 0.57, "mean_absolute_difference_as_percent_of_the_mean_size": 69.1, "mean_absolute_difference_in_changes_between_members_as_percent_of_their_mean_size": 237.5}}}, {"quantity": "the reaction energy, in eV", "methods_and_checks": ["Plane-wave PAW DFT on slabs in the DFT code, with no zero-point terms. A learned potential proposed the structures, r²SCAN+rVV10 converged them, and any other method is a single point on those. This sort of step missed our check against measurements. Against 4 measured apparent activation energies, of silanes with silica's OH and of water with Al–CH₃, with zero-point terms added, r²SCAN+rVV10 was off by 0.27 eV on average (31% of their mean size), and too low in 2. On the same structures the error was 0.26 eV (30%) in HSE06-D3(BJ), 0.28 eV (33%) in rev-vdW-DF2, 0.48 eV (56%) in RPBE. Of 5 differences over 0.3 eV between those cases, r²SCAN+rVV10 had the right sign in 3, and was off by 0.45 eV (55%) on average. One reference was measured in supercritical CO₂, and one is our slope through two measured rates. No barrier of a metal precursor, or on a nitride, was checked. As a rough test of energies, one molecule's ligand exchanges in r²SCAN+rVV10 released this share of a whole cycle's measured heat, which includes the film's condensation: 72% for Al₂O₃. RPBE has no dispersion term, so can put a state that dispersion binds, as it does a large adsorbed molecule, far too high. The methods' agreement is therefore also counted without it."], "members": [{"member": "Sn(NMe₂)₄", "r²SCAN+rVV10": -0.33, "HSE06-D3(BJ)": -0.28, "rev-vdW-DF2": -0.38, "RPBE": -0.82, "ωB97M-V": -0.12}, {"member": "Sn(iPr)(NMe₂)₃", "r²SCAN+rVV10": -0.17, "HSE06-D3(BJ)": -0.1, "rev-vdW-DF2": -0.17, "RPBE": -0.82, "ωB97M-V": -0.07}, {"member": "Sn(tBu)(NMe₂)₃", "note": "Its own record lists a doubt.", "r²SCAN+rVV10": -0.24, "HSE06-D3(BJ)": -0.16, "rev-vdW-DF2": -0.22, "RPBE": -0.92, "ωB97M-V": -0.16}, {"member": "SnMe(NMe₂)₃", "note": "Its own record lists a doubt.", "r²SCAN+rVV10": -0.37, "HSE06-D3(BJ)": -0.25, "rev-vdW-DF2": -0.3, "RPBE": -0.61, "ωB97M-V": -0.33}], "agreement": {"margin": 0.03, "all methods but RPBE": {"on_each_member's_sign": {"agree": 4, "disagree": 0}, "on_each_pair's_order": {"agree": 4, "disagree": 2}}, "all methods": {"on_each_member's_sign": {"agree": 4, "disagree": 0}, "on_each_pair's_order": {"agree": 1, "disagree": 4, "too_close_to_tell": 1}}, "HSE06-D3(BJ) against r²SCAN+rVV10": {"on_each_member's_sign": {"agree": 4, "disagree": 0}, "on_each_pair's_order": {"agree": 5, "disagree": 0, "too_close_to_tell": 1}, "mean_difference": 0.08, "mean_absolute_difference_as_percent_of_the_mean_size": 28.8, "mean_absolute_difference_in_changes_between_members_as_percent_of_their_mean_size": 31.9}, "rev-vdW-DF2 against r²SCAN+rVV10": {"on_each_member's_sign": {"agree": 4, "disagree": 0}, "on_each_pair's_order": {"agree": 5, "disagree": 1}, "mean_difference": 0.01, "mean_absolute_difference_as_percent_of_the_mean_size": 12.6, "mean_absolute_difference_in_changes_between_members_as_percent_of_their_mean_size": 55.1}, "ωB97M-V against r²SCAN+rVV10": {"on_each_member's_sign": {"agree": 4, "disagree": 0}, "on_each_pair's_order": {"agree": 5, "disagree": 1}, "mean_difference": 0.107, "mean_absolute_difference_as_percent_of_the_mean_size": 38.7, "mean_absolute_difference_in_changes_between_members_as_percent_of_their_mean_size": 76.8}, "RPBE against r²SCAN+rVV10": {"on_each_member's_sign": {"agree": 4, "disagree": 0}, "on_each_pair's_order": {"agree": 1, "disagree": 4, "too_close_to_tell": 1}, "mean_difference": -0.515, "mean_absolute_difference_as_percent_of_the_mean_size": 185.6, "mean_absolute_difference_in_changes_between_members_as_percent_of_their_mean_size": 214.5}}}]}